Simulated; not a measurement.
{"material": "amorphous Sr₀.₆La₀.₄O₁.₂ on InGaAs₂", "family": "amorphous insulators on silicon, germanium and other cubic channels", "design": {"channel": "InGaAs2", "host": "Sr", "guest": "La", "share": 0.4, "nitrogen": 0}, "what": "one periodic stack of amorphous Sr₀.₆La₀.₄O₁.₂ and InGaAs₂(001), with two interfaces", "formula": "Ga24In24La24Sr36As40O84", "method": "A stack is periodic, with two abrupt interfaces on InGaAs₂(001), and has no native oxide, interlayer, hydrogen or fixed charge. Both of the channel's faces end in Ga and In. The insulator has just enough extra anions to take the electrons of the faces' cut bonds. The channel is an unstrained, ordered cell of eight atoms, and not a random alloy. The insulator was melted and quenched between the faces by the learned potential PET-MAD, with every mass set to 25 u, under restraints that keep the channel whole, its back bonds free of anions, the anions apart and the film unpolarised. Then r²SCAN relaxed it for up to about eight steps at one k-point, with the channel's inner planes held, and lined up the two sides by the potentials at their atoms. The insulator's edges are medians over 6 cells of the glass alone, which PET-MAD quenched and r²SCAN relaxed. They are from PBE0 with 1/ε∞ of exact exchange, in one snapshot of PET-MAD's zero-point and 300 K vibrations. The channel's edges are HSE06's at r²SCAN's lattice, with the valence edge raised as spin–orbit coupling raises r²SCAN's. The code is our DFT code, but for the channel's lattice and spin–orbit shift and the glass's ε∞, which are VASP's.", "check_against_measurements": {"summary": "This method failed its check, against internal photoemission from one group on 12 channels and photoemission from seven groups on silicon. Between channels, a change in the insulator's conduction edge over the channel's valence edge was 0.68 eV off (root mean square), where 0.5 was allowed and predicting no change gives 0.70. A change of insulator was 0.69 eV off for electrons, against 0.64, and 0.87 for holes, against 0.92. Without silica, both were about twice as far off as predicting no change. Against internal photoemission, the conduction edges of insulators other than silica lay 0.5 eV too low on silicon, on average, and 0.5 eV too high on germanium. Barriers for holes were 0.7 eV too high on average, and Al₂O₃'s and HfO₂'s on silicon 0.9 to 2.3 eV too high. Nine of the alloy channels weren't compared, SiGe among them. The channel's gap, which the barrier for electrons subtracts, is unchecked, as are the density, the permittivity and the bonds.", "properties": {}}, "caveats": ["The potential feels no long-range field, and it sets where the ions near the interface end up, and so the interface's dipole. Melting eight pairs again in r²SCAN moved their mean barriers by up to 0.7 eV, and the standard errors leave that out.", "A stack has a gap if r²SCAN gives it over 0.3 eV at its one k-point. The others are averaged in, and the mean is unsound if they are the majority.", "By our own rule, a cell is partly crystallised if its cations' strongest Bragg peak is over half a perfect crystal's. Glassy ones have 0.15 to 0.4 of it, and some lie between.", "The hybrid's gaps of these glasses can miss those of real films by about 2 eV either way. Silica's is 9.9 eV against a measured 8.9 (Afanas'ev and Stesmans, 2000)."], "this_stack": {"electron_barrier_ev": 1.807, "hole_barrier_ev": 2.125, "r2scan_gap_at_one_k_point_ev": 1.467}, "mean_of_all_stacks": {"electron_barrier_ev": 2.131, "hole_barrier_ev": 1.8, "percent_with_a_gap": 100.0}, "partly_crystallised": false, "strongest_bragg_peak_of_the_cations": 0.245, "mean_atom_of_the_channel_faces": {"bonds_to_insulator_anions": 2.0, "bonds_to_insulator_cations": 0.0, "bonds_along_the_face": 0.0, "share_with_under_four_bonds": 0.062}, "largest_force_left_ev_angstrom": 0.046, "quench_ps": 13.8, "structure_from_learned_potential": {"lattice_angstrom": [[11.782, 0.0, 0.0], [0.0, 11.782, 0.0], [0.0, 0.0, 36.869]], "sites_fractional": [["Ga", 0.9698, 0.0194, 0.4053], ["In", 0.2986, 0.3066, 0.3987], ["Ga", 0.0187, 0.5165, 0.3985], ["In", 0.2273, 0.748, 0.4092], ["Ga", 0.4757, 0.9754, 0.3962], ["In", 0.8096, 0.3021, 0.4053], ["Ga", 0.5123, 0.505, 0.3971], ["In", 0.7298, 0.6978, 0.3966], ["As", 0.1272, 0.3818, 0.3608], ["As", 0.3878, 0.1325, 0.3595], ["As", 0.0977, 0.8786, 0.3656], ["As", 0.3802, 0.6342, 0.3645], ["As", 0.6271, 0.3678, 0.3617], ["As", 0.8887, 0.1464, 0.3608], ["As", 0.6205, 0.8656, 0.3622], ["As", 0.8925, 0.6227, 0.3566], ["Ga", 0.0102, 0.2557, 0.3192], ["In", 0.2442, 0.9979, 0.3227], ["Ga", 0.0023, 0.7572, 0.3197], ["In", 0.2583, 0.5094, 0.32], ["Ga", 0.5059, 0.2499, 0.3192], ["In", 0.7526, 0.0041, 0.3217], ["Ga", 0.4961, 0.7488, 0.3209], ["In", 0.7495, 0.4969, 0.3189], ["As", 0.1151, 0.125, 0.2796], ["As", 0.385, 0.375, 0.2796], ["As", 0.1151, 0.625, 0.2796], ["As", 0.385, 0.875, 0.2796], ["As", 0.6151, 0.125, 0.2796], ["As", 0.885, 0.375, 0.2796], ["As", 0.6151, 0.625, 0.2796], ["As", 0.885, 0.875, 0.2796], ["Ga", 0.0, 0.0, 0.2397], ["In", 0.25, 0.25, 0.2397], ["Ga", 0.0, 0.5, 0.2397], ["In", 0.25, 0.75, 0.2397], ["Ga", 0.5, 0.0, 0.2397], ["In", 0.75, 0.25, 0.2397], ["Ga", 0.5, 0.5, 0.2397], ["In", 0.75, 0.75, 0.2397], ["As", 0.1151, 0.375, 0.1997], ["As", 0.385, 0.125, 0.1997], ["As", 0.1151, 0.875, 0.1997], ["As", 0.385, 0.625, 0.1997], ["As", 0.6151, 0.375, 0.1997], ["As", 0.885, 0.125, 0.1997], ["As", 0.6151, 0.875, 0.1997], ["As", 0.885, 0.625, 0.1997], ["Ga", 0.0, 0.25, 0.1598], ["In", 0.25, 0.0, 0.1598], ["Ga", 0.0, 0.75, 0.1598], ["In", 0.25, 0.5, 0.1598], ["Ga", 0.5, 0.25, 0.1598], ["In", 0.75, 0.0, 0.1598], ["Ga", 0.5, 0.75, 0.1598], ["In", 0.75, 0.5, 0.1598], ["As", 0.1151, 0.125, 0.1198], ["As", 0.385, 0.375, 0.1198], ["As", 0.1151, 0.625, 0.1198], ["As", 0.385, 0.875, 0.1198], ["As", 0.6151, 0.125, 0.1198], ["As", 0.885, 0.375, 0.1198], ["As", 0.6151, 0.625, 0.1198], ["As", 0.885, 0.875, 0.1198], ["Ga", 0.9999, 0.0021, 0.0797], ["In", 0.2535, 0.2478, 0.0796], ["Ga", 0.0032, 0.4986, 0.0812], ["In", 0.2513, 0.7487, 0.0794], ["Ga", 0.5016, 0.0028, 0.0791], ["In", 0.7469, 0.2515, 0.0783], ["Ga", 0.4998, 0.5002, 0.0809], ["In", 0.7484, 0.7515, 0.0798], ["As", 0.1274, 0.3872, 0.0418], ["As", 0.3894, 0.1282, 0.0371], ["As", 0.128, 0.8868, 0.038], ["As", 0.3911, 0.6252, 0.0407], ["As", 0.6106, 0.3831, 0.0377], ["As", 0.881, 0.1211, 0.0377], ["As", 0.6216, 0.8839, 0.0385], ["As", 0.8834, 0.6165, 0.0387], ["Ga", 0.0234, 0.2442, 0.0082], ["In", 0.2442, 0.0311, 0.9934], ["Ga", 0.9714, 0.7827, 0.0137], ["In", 0.2738, 0.4954, 0.998], ["Ga", 0.4769, 0.2782, 0.9966], ["In", 0.7739, 0.9739, 0.9934], ["Ga", 0.5085, 0.7503, 0.0025], ["In", 0.7119, 0.5375, 0.9978], ["La", 0.1382, 0.4658, 0.7535], ["O", 0.3061, 0.5119, 0.6206], ["O", 0.7477, 0.212, 0.8188], ["O", 0.4263, 0.8147, 0.9663], ["O", 0.6282, 0.5743, 0.4237], ["Sr", 0.3148, 0.0436, 0.871], ["O", 0.208, 0.2381, 0.6159], ["O", 0.2886, 0.2107, 0.4438], ["O", 0.2351, 0.2904, 0.7467], ["O", 0.1656, 0.7194, 0.5573], ["Sr", 0.9835, 0.9054, 0.8316], ["La", 0.3526, 0.089, 0.6167], ["La", 0.8645, 0.1011, 0.4903], ["O", 0.743, 0.9097, 0.6764], ["O", 0.6491, 0.3057, 0.6446], ["O", 0.5013, 0.2641, 0.5085], ["O", 0.5389, 0.4322, 0.5808], ["O", 0.6137, 0.9811, 0.784], ["Sr", 0.8158, 0.9513, 0.5671], ["O", 0.1115, 0.6067, 0.4262], ["Sr", 0.7038, 0.3923, 0.7955], ["O", 0.1196, 0.0864, 0.7002], ["O", 0.293, 0.2595, 0.8836], ["O", 0.8241, 0.6813, 0.719], ["Sr", 0.0859, 0.8457, 0.6137], ["O", 0.4271, 0.4061, 0.4256], ["O", 0.8418, 0.1853, 0.5501], ["Sr", 0.1649, 0.0873, 0.7668], ["O", 0.1065, 0.2808, 0.5362], ["O", 0.1882, 0.8023, 0.4649], ["La", 0.5027, 0.4489, 0.5206], ["Sr", 0.9765, 0.8304, 0.4632], ["O", 0.2523, 0.5973, 0.8572], ["Sr", 0.9242, 0.366, 0.5306], ["Sr", 0.0062, 0.7517, 0.7433], ["O", 0.5221, 0.8067, 0.7182], ["Sr", 0.8086, 0.807, 0.9127], ["O", 0.5255, 0.1073, 0.875], ["O", 0.8256, 0.7605, 0.5893], ["Sr", 0.4948, 0.6771, 0.9199], ["O", 0.0828, 0.4055, 0.8104], ["La", 0.7428, 0.5191, 0.8896], ["O", 0.7955, 0.7307, 0.4497], ["O", 0.1241, 0.1524, 0.9851], ["O", 0.7968, 0.9144, 0.8571], ["Sr", 0.548, 0.2366, 0.4433], ["La", 0.1984, 0.2579, 0.6815], ["Sr", 0.0482, 0.1294, 0.5781], ["La", 0.4826, 0.4354, 0.6423], ["O", 0.7095, 0.996, 0.5082], ["O", 0.3263, 0.5008, 0.7758], ["O", 0.4989, 0.3581, 0.8094], ["La", 0.8306, 0.0868, 0.7774], ["O", 0.2803, 0.8934, 0.7538], ["La", 0.338, 0.6869, 0.5914], ["O", 0.6124, 0.6625, 0.9757], ["O", 0.9647, 0.314, 0.968], ["La", 0.4258, 0.5459, 0.8313], ["O", 0.302, 0.4694, 0.5285], ["Sr", 0.9757, 0.6389, 0.5668], ["Sr", 0.5095, 0.0578, 0.5197], ["O", 0.1961, 0.578, 0.9553], ["La", 0.8496, 0.742, 0.6545], ["O", 0.0846, 0.4165, 0.69], ["Sr", 0.74, 0.0921, 0.8793], ["Sr", 0.6719, 0.5572, 0.7049], ["O", 0.0559, 0.7178, 0.8082], ["Sr", 0.1728, 0.5966, 0.6654], ["Sr", 0.6741, 0.6163, 0.5836], ["O", 0.7601, 0.2546, 0.4569], ["O", 0.7817, 0.4673, 0.9514], ["O", 0.0217, 0.8464, 0.681], ["O", 0.6505, 0.3759, 0.7326], ["La", 0.4911, 0.2912, 0.9052], ["O", 0.6929, 0.5139, 0.5215], ["Sr", 0.5888, 0.8401, 0.8407], ["La", 0.6492, 0.2121, 0.6971], ["Sr", 0.5469, 0.8594, 0.6538], ["O", 0.3101, 0.0438, 0.5043], ["O", 0.9137, 0.6294, 0.8986], ["Sr", 0.5028, 0.9922, 0.9397], ["Sr", 0.2209, 0.9011, 0.6899], ["O", 0.3411, 0.1107, 0.8065], ["La", 0.4344, 0.3623, 0.7403], ["O", 0.0025, 0.6356, 0.6344], ["O", 0.4635, 0.5342, 0.7036], ["Sr", 0.1791, 0.9068, 0.5276], ["O", 0.5131, 0.0964, 0.5849], ["La", 0.7839, 0.2632, 0.9482], ["O", 0.8457, 0.4633, 0.8381], ["La", 0.0349, 0.5717, 0.8491], ["Sr", 0.101, 0.2107, 0.9238], ["Sr", 0.9932, 0.5112, 0.9482], ["O", 0.5145, 0.1734, 0.7441], ["O", 0.9919, 0.4374, 0.5863], ["O", 0.9759, 0.9575, 0.5241], ["O", 0.9457, 0.0063, 0.6196], ["Sr", 0.2487, 0.8191, 0.921], ["O", 0.9078, 0.1919, 0.9005], ["Sr", 0.6731, 0.901, 0.4533], ["La", 0.3816, 0.6779, 0.741], ["O", 0.1882, 0.6449, 0.7284], ["La", 0.4506, 0.9829, 0.7408], ["O", 0.74, 0.5712, 0.6452], ["O", 0.9066, 0.4394, 0.4248], ["O", 0.4582, 0.711, 0.8011], ["O", 0.7187, 0.0018, 0.9416], ["La", 0.2588, 0.017, 0.4449], ["O", 0.3757, 0.3711, 0.9707], ["O", 0.4727, 0.4867, 0.8907], ["O", 0.5183, 0.0339, 0.4412], ["O", 0.0023, 0.1276, 0.8082], ["O", 0.908, 0.9202, 0.7624], ["O", 0.8877, 0.8421, 0.9779], ["O", 0.5186, 0.732, 0.6025], ["La", 0.9277, 0.0197, 0.6808], ["O", 0.0602, 0.0404, 0.4452], ["O", 0.4237, 0.8486, 0.8845], ["O", 0.8487, 0.9743, 0.4347], ["Sr", 0.9151, 0.4505, 0.6454], ["O", 0.1631, 0.9017, 0.8654], ["O", 0.398, 0.2993, 0.6777], ["O", 0.5598, 0.2103, 0.9602], ["O", 0.2637, 0.7677, 0.6409], ["La", 0.9479, 0.2905, 0.8467], ["La", 0.7981, 0.5471, 0.4703], ["O", 0.4067, 0.0025, 0.6742], ["O", 0.0608, 0.4064, 0.8928], ["O", 0.2843, 0.0152, 0.9395], ["La", 0.5356, 0.1526, 0.811], ["Sr", 0.2794, 0.2524, 0.5039], ["O", 0.8193, 0.1507, 0.7182], ["Sr", 0.2671, 0.3028, 0.8197], ["Sr", 0.6537, 0.2481, 0.5816], ["O", 0.656, 0.6922, 0.8829], ["Sr", 0.2599, 0.4588, 0.907], ["Sr", 0.2527, 0.7863, 0.8213], ["O", 0.2128, 0.9892, 0.5892], ["O", 0.3576, 0.883, 0.4098], ["Sr", 0.1664, 0.6012, 0.4913], ["La", 0.1864, 0.4017, 0.5794], ["O", 0.6878, 0.3182, 0.8983], ["Sr", 0.7197, 0.8436, 0.739], ["O", 0.9641, 0.5666, 0.5048]]}, "structure_after_r2scan": {"lattice_angstrom": [[11.782, 0.0, 0.0], [0.0, 11.782, 0.0], [0.0, 0.0, 36.869]], "sites_fractional": [["Ga", 0.9637, 0.0114, 0.4045], ["In", 0.2949, 0.296, 0.3983], ["Ga", 0.0114, 0.5102, 0.3977], ["In", 0.2208, 0.7399, 0.4087], ["Ga", 0.4709, 0.9684, 0.3949], ["In", 0.8009, 0.2956, 0.4051], ["Ga", 0.5074, 0.4979, 0.3951], ["In", 0.7271, 0.6914, 0.3951], ["As", 0.1234, 0.3745, 0.3609], ["As", 0.387, 0.1285, 0.3581], ["As", 0.0934, 0.8732, 0.3646], ["As", 0.3767, 0.6313, 0.3639], ["As", 0.6244, 0.3625, 0.3601], ["As", 0.8857, 0.1432, 0.3607], ["As", 0.6174, 0.8603, 0.3609], ["As", 0.8909, 0.6203, 0.3552], ["Ga", 0.007, 0.2529, 0.3193], ["In", 0.2408, 0.994, 0.3232], ["Ga", 0.0005, 0.7545, 0.319], ["In", 0.2538, 0.5048, 0.3206], ["Ga", 0.5036, 0.2479, 0.3187], ["In", 0.7506, 0.0019, 0.3224], ["Ga", 0.4931, 0.7458, 0.3205], ["In", 0.7475, 0.4942, 0.3189], ["As", 0.1151, 0.125, 0.2796], ["As", 0.385, 0.375, 0.2796], ["As", 0.1151, 0.625, 0.2796], ["As", 0.385, 0.875, 0.2796], ["As", 0.6151, 0.125, 0.2796], ["As", 0.885, 0.375, 0.2796], ["As", 0.6151, 0.625, 0.2796], ["As", 0.885, 0.875, 0.2796], ["Ga", 0.0, 0.0, 0.2397], ["In", 0.25, 0.25, 0.2397], ["Ga", 0.0, 0.5, 0.2397], ["In", 0.25, 0.75, 0.2397], ["Ga", 0.5, 0.0, 0.2397], ["In", 0.75, 0.25, 0.2397], ["Ga", 0.5, 0.5, 0.2397], ["In", 0.75, 0.75, 0.2397], ["As", 0.1151, 0.375, 0.1997], ["As", 0.385, 0.125, 0.1997], ["As", 0.1151, 0.875, 0.1997], ["As", 0.385, 0.625, 0.1997], ["As", 0.6151, 0.375, 0.1997], ["As", 0.885, 0.125, 0.1997], ["As", 0.6151, 0.875, 0.1997], ["As", 0.885, 0.625, 0.1997], ["Ga", 0.0, 0.25, 0.1598], ["In", 0.25, 0.0, 0.1598], ["Ga", 0.0, 0.75, 0.1598], ["In", 0.25, 0.5, 0.1598], ["Ga", 0.5, 0.25, 0.1598], ["In", 0.75, 0.0, 0.1598], ["Ga", 0.5, 0.75, 0.1598], ["In", 0.75, 0.5, 0.1598], ["As", 0.1151, 0.125, 0.1198], ["As", 0.385, 0.375, 0.1198], ["As", 0.1151, 0.625, 0.1198], ["As", 0.385, 0.875, 0.1198], ["As", 0.6151, 0.125, 0.1198], ["As", 0.885, 0.375, 0.1198], ["As", 0.6151, 0.625, 0.1198], ["As", 0.885, 0.875, 0.1198], ["Ga", 0.9985, 0.0018, 0.0796], ["In", 0.2514, 0.2494, 0.0794], ["Ga", 0.0015, 0.4994, 0.0808], ["In", 0.2497, 0.7499, 0.0791], ["Ga", 0.5005, 0.0029, 0.079], ["In", 0.7462, 0.2514, 0.078], ["Ga", 0.4984, 0.5006, 0.0805], ["In", 0.7469, 0.7524, 0.0796], ["As", 0.1221, 0.3854, 0.0412], ["As", 0.3861, 0.1273, 0.0375], ["As", 0.1234, 0.8854, 0.0376], ["As", 0.3867, 0.6234, 0.0404], ["As", 0.6067, 0.3806, 0.0378], ["As", 0.8777, 0.1177, 0.0379], ["As", 0.6173, 0.8817, 0.0383], ["As", 0.8781, 0.6145, 0.0385], ["Ga", 0.0167, 0.2422, 0.0074], ["In", 0.2372, 0.0328, 0.9939], ["Ga", 0.9674, 0.7792, 0.0129], ["In", 0.2668, 0.4945, 0.9973], ["Ga", 0.4703, 0.2772, 0.9965], ["In", 0.7706, 0.9701, 0.9933], ["Ga", 0.5044, 0.7471, 0.0017], ["In", 0.706, 0.5345, 0.9972], ["La", 0.1164, 0.4472, 0.7516], ["O", 0.2862, 0.4946, 0.6194], ["O", 0.7287, 0.2006, 0.8184], ["O", 0.421, 0.811, 0.9657], ["O", 0.6214, 0.5713, 0.4206], ["Sr", 0.2999, 0.0325, 0.8726], ["O", 0.1932, 0.2203, 0.6136], ["O", 0.2901, 0.2008, 0.4438], ["O", 0.2129, 0.2724, 0.7452], ["O", 0.1454, 0.7009, 0.5541], ["Sr", 0.9704, 0.899, 0.8336], ["La", 0.3378, 0.0696, 0.6161], ["La", 0.8526, 0.0874, 0.4907], ["O", 0.7265, 0.8897, 0.6768], ["O", 0.6309, 0.2894, 0.6438], ["O", 0.4891, 0.2491, 0.5092], ["O", 0.5248, 0.4178, 0.5807], ["O", 0.5969, 0.965, 0.784], ["Sr", 0.7985, 0.937, 0.5673], ["O", 0.1049, 0.6004, 0.4249], ["Sr", 0.6805, 0.3802, 0.7955], ["O", 0.104, 0.0677, 0.6986], ["O", 0.2789, 0.2515, 0.8837], ["O", 0.8082, 0.6647, 0.7197], ["Sr", 0.0636, 0.8288, 0.6131], ["O", 0.4231, 0.3975, 0.4227], ["O", 0.8256, 0.1686, 0.5489], ["Sr", 0.1465, 0.0712, 0.7658], ["O", 0.0888, 0.263, 0.5345], ["O", 0.1831, 0.7934, 0.4638], ["La", 0.4867, 0.4351, 0.5219], ["Sr", 0.9699, 0.8199, 0.4624], ["O", 0.2322, 0.5786, 0.855], ["Sr", 0.9082, 0.3486, 0.5292], ["Sr", 0.9911, 0.7382, 0.7442], ["O", 0.5075, 0.7849, 0.717], ["Sr", 0.794, 0.799, 0.9127], ["O", 0.509, 0.0953, 0.8764], ["O", 0.809, 0.7454, 0.589], ["Sr", 0.4785, 0.6682, 0.9193], ["O", 0.0583, 0.3926, 0.8089], ["La", 0.7278, 0.5132, 0.8892], ["O", 0.79, 0.7212, 0.4479], ["O", 0.1182, 0.1525, 0.9838], ["O", 0.7792, 0.9048, 0.8567], ["Sr", 0.5369, 0.2267, 0.4447], ["La", 0.1792, 0.2397, 0.68], ["Sr", 0.033, 0.1127, 0.578], ["La", 0.463, 0.4197, 0.6426], ["O", 0.6985, 0.9804, 0.5071], ["O", 0.3043, 0.4838, 0.7746], ["O", 0.4762, 0.3392, 0.8091], ["La", 0.811, 0.0715, 0.7776], ["O", 0.2658, 0.8777, 0.752], ["La", 0.3163, 0.6694, 0.5903], ["O", 0.6071, 0.6593, 0.9749], ["O", 0.9537, 0.3093, 0.9676], ["La", 0.4057, 0.5285, 0.8299], ["O", 0.2844, 0.4534, 0.5277], ["Sr", 0.9548, 0.6204, 0.5661], ["Sr", 0.4991, 0.0426, 0.5195], ["O", 0.1873, 0.5757, 0.9548], ["La", 0.8325, 0.7241, 0.6549], ["O", 0.064, 0.3964, 0.6876], ["Sr", 0.7229, 0.0831, 0.8788], ["Sr", 0.6459, 0.5504, 0.7058], ["O", 0.0422, 0.7148, 0.8095], ["Sr", 0.153, 0.5786, 0.6644], ["Sr", 0.655, 0.6034, 0.5836], ["O", 0.7514, 0.25, 0.4567], ["O", 0.7708, 0.4616, 0.951], ["O", 0.0029, 0.8282, 0.6801], ["O", 0.6274, 0.366, 0.7322], ["La", 0.4776, 0.2835, 0.9043], ["O", 0.6741, 0.5111, 0.5199], ["Sr", 0.5711, 0.8261, 0.84], ["La", 0.6303, 0.2016, 0.6975], ["Sr", 0.5302, 0.8402, 0.6531], ["O", 0.3002, 0.0288, 0.5041], ["O", 0.899, 0.622, 0.8976], ["Sr", 0.4954, 0.9941, 0.9429], ["Sr", 0.2025, 0.8835, 0.6887], ["O", 0.3176, 0.0968, 0.8077], ["La", 0.412, 0.3449, 0.7396], ["O", 0.9832, 0.6168, 0.6326], ["O", 0.4383, 0.518, 0.7027], ["Sr", 0.1662, 0.8929, 0.5277], ["O", 0.4997, 0.0769, 0.5841], ["La", 0.7713, 0.2561, 0.9475], ["O", 0.8234, 0.4551, 0.8368], ["La", 0.0173, 0.5614, 0.8475], ["Sr", 0.0848, 0.2057, 0.9223], ["Sr", 0.9808, 0.5061, 0.947], ["O", 0.4946, 0.1557, 0.7441], ["O", 0.9693, 0.4165, 0.5855], ["O", 0.9633, 0.9444, 0.5233], ["O", 0.9273, 0.9915, 0.6191], ["Sr", 0.2342, 0.8134, 0.9244], ["O", 0.8922, 0.1828, 0.9002], ["Sr", 0.6657, 0.8891, 0.4519], ["La", 0.3585, 0.6619, 0.7409], ["O", 0.1657, 0.6276, 0.7272], ["La", 0.4358, 0.9631, 0.7389], ["O", 0.7166, 0.5582, 0.6458], ["O", 0.8974, 0.434, 0.4228], ["O", 0.4433, 0.6918, 0.8], ["O", 0.7099, 0.9999, 0.9423], ["La", 0.2529, 0.0054, 0.445], ["O", 0.3691, 0.3696, 0.9712], ["O", 0.4575, 0.4779, 0.89], ["O", 0.5121, 0.0231, 0.4402], ["O", 0.9832, 0.1151, 0.8088], ["O", 0.8945, 0.9114, 0.7591], ["O", 0.8844, 0.8401, 0.9772], ["O", 0.4972, 0.7171, 0.6002], ["La", 0.9095, 0.0022, 0.6815], ["O", 0.0554, 0.0297, 0.444], ["O", 0.3961, 0.827, 0.8805], ["O", 0.8422, 0.963, 0.4328], ["Sr", 0.8921, 0.4339, 0.6451], ["O", 0.144, 0.8931, 0.8694], ["O", 0.3796, 0.2814, 0.677], ["O", 0.5505, 0.2059, 0.9604], ["O", 0.2417, 0.7498, 0.6393], ["La", 0.9248, 0.2802, 0.8454], ["La", 0.7844, 0.5374, 0.4697], ["O", 0.3897, 0.9819, 0.6728], ["O", 0.0456, 0.3988, 0.8922], ["O", 0.2797, 0.0091, 0.9407], ["La", 0.5132, 0.1362, 0.8106], ["Sr", 0.2666, 0.2376, 0.5045], ["O", 0.8006, 0.1352, 0.7182], ["Sr", 0.2432, 0.2887, 0.8198], ["Sr", 0.6366, 0.2324, 0.5813], ["O", 0.6408, 0.6867, 0.8836], ["Sr", 0.2441, 0.4508, 0.9063], ["Sr", 0.2422, 0.7752, 0.8264], ["O", 0.1952, 0.9705, 0.5888], ["O", 0.3504, 0.8772, 0.4069], ["Sr", 0.1528, 0.5872, 0.4916], ["La", 0.1655, 0.3848, 0.579], ["O", 0.6744, 0.3099, 0.8975], ["Sr", 0.7036, 0.8275, 0.7392], ["O", 0.9501, 0.5493, 0.5035]]}, "definitions": "The barrier for holes is the channel's valence edge less the insulator's, and that for electrons is the insulator's conduction edge less the channel's. By our own rule, the glass's valence edge passes over one filled level for every 20 anions, which in oxides usually puts it 0.2 to 0.7 eV under the highest, and with nitrogen can put it further. Its conduction edge passes over up to as many empty levels that are spread over fewer than ten atoms.", "run_times": ["r²SCAN and HSE06 on the channel's crystal in our DFT code (8 atoms): 279 s on 16 vCPUs (AMD EPYC).", "melt, quench and vibrations of the glass with PET-MAD, 6 runs (99 atoms): 1,492 to 2,119 s each on 4 vCPUs (AMD EPYC).", "r²SCAN relaxation of the glass in our DFT code, 6 runs (99 atoms): 334 to 785 s each on 16 vCPUs (AMD EPYC, Intel Xeon).", "levels of the glass in our DFT code, once with HSE06 and twice with dielectric-dependent PBE0, 6 runs (99 atoms): 349 to 978 s each on 16 vCPUs (AMD EPYC, Intel Xeon).", "melt and quench of the insulator on the channel with PET-MAD, 10 runs (232 atoms): 476 to 1,099 s each on 16 vCPUs (AMD EPYC, Intel Xeon).", "r²SCAN relaxation of the stack in our DFT code, 10 runs (232 atoms): 401 to 931 s each on 16 vCPUs (AMD EPYC, Intel Xeon)."]}